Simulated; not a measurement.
{"formula": "ScAuSi", "space_group": "Pnma", "property": "relaxed structure and formation energy", "method": {"name": "r²SCAN", "program": "our DFT code", "known_error": "On alloys and other crystals with few anions or none in our tests, it missed measured formation enthalpies by 0.05 eV per atom and volumes by 1.5% on average. Its competing phases and elements may have used any of our builds. Put on one zero, their energies agreed within 0.13 meV per atom in nine of ten, but about one magnetic run in fifty ended in another state."}, "notes": ["A learned potential took the relaxation's first steps, and DFT finished it. No distortion of lower symmetry was looked for, except any that an order of spins or orbitals brings, so the crystal may be unstable against one.", "The values with spin–orbit coupling rest on a further run, with no atom moved. All the others leave it out. In our tests on six compounds, our DFT code and VASP differed by 0.01 eV per atom on average in the coupling's effect on the formation energy.", "The hull is built from a list of measured and predicted phases of these elements, in the same method. Most of those were relaxed by a learned potential and then loosely by DFT, which in a few left the potential's cell as it was.", "In our tests the cohesive energies of 22 transition metals missed by 0.4 eV per atom on average, and a compound carries its elements' errors in proportion.", "The states at the Fermi level are averaged over about 0.1 eV.", "The formation energy is relative to hcp Sc (ferromagnetic in r²SCAN, unlike the real metal; the moments lower that metal by about 40 meV per Sc atom), fcc Au and diamond Si."], "structure": {"cell": {"a": 6.749, "b": 4.044, "c": 7.639}, "sites": [["Sc", "4c", 0.0222, 0.25, 0.1811], ["Au", "4c", 0.1566, 0.25, 0.5644], ["Si", "4c", 0.2549, 0.25, 0.8798]], "relaxed_in": "r²SCAN", "before_relaxation": {"source": "a calculated one from the Open Quantum Materials Database", "space_group": "Pnma", "cell": {"a": 6.745, "b": 4.069, "c": 7.708}, "sites": [["Sc", "4c", 0.0229, 0.25, 0.181], ["Au", "4c", 0.1569, 0.25, 0.5635], ["Si", "4c", 0.253, 0.25, 0.8791]]}}, "values": {"formation_energy_eV_per_atom": -0.788, "energy_above_hull_meV_per_atom": 17, "cohesive_energy_eV_per_atom": 4.83, "band_gap_eV": 0.0, "states_at_fermi_level_per_eV_per_atom": 0.18, "unenhanced_sommerfeld_coefficient_mJ_per_K2_per_mol_of_atoms": 0.42, "density_g_per_cm3": 8.6, "volume_Å3_per_atom": 17.38, "magnetic_order": "none", "formation_energy_with_spin_orbit_eV_per_atom": -0.813, "band_gap_with_spin_orbit_eV": 0.0, "states_at_fermi_level_with_spin_orbit_per_eV_per_atom": 0.18, "dimensions_of_bonding": 3, "is_polar": false, "nearest_neighbours_Å": {"Au–Si": 2.5, "Sc–Si": 2.79}, "neighbours": {"Sc": "5 Si (3 at 2.79 and 2 at 2.94 Å), 6 Au (2 at 3.05, 1 at 3.07 and 3 at 3.10 Å) and 4 Sc (2 at 3.44 and 2 at 3.53 Å)", "Au": "4 Si (1 at 2.50, 2 at 2.54 and 1 at 2.74 Å), 6 Sc (2 at 3.05, 1 at 3.07 and 3 at 3.10 Å) and 2 Au at 3.09 Å [distorted cuboctahedron]", "Si": "4 Au (1 at 2.50, 2 at 2.54 and 1 at 2.74 Å) and 5 Sc (3 at 2.79 and 2 at 2.94 Å)"}, "shortest_distances_of_other_pairs_Å": {"Si–Si": 3.91}, "lowest_mixture_of_other_formulas": [{"formula": "Sc2AuSi2", "space_group": "P4/mbm", "share_of_atoms": 0.556, "formation_energy_eV_per_atom": -0.82, "structure_is_from": "OQMD"}, {"formula": "ScAu2", "space_group": "I4/mmm", "share_of_atoms": 0.333, "formation_energy_eV_per_atom": -0.874, "structure_is_from": "the Materials Project"}, {"formula": "Si", "share_of_atoms": 0.111}], "energy_above_that_mixture_meV_per_atom": -42}, "measured": ["Measured on ScSiAu (P-6m2): volume 17.42 Å³/atom (diffraction)."], "notes_on_the_results": {"notes": ["The crystal lies 17 meV per atom above another structure of this formula, a measured one (COD 1510292) in space group P-6m2. That structure has a formation energy of −0.805 eV per atom and 17.7 Å³ per atom, and is listed with 6 atoms in its primitive cell. On its own mesh of k-points, that structure's gap is zero in r²SCAN.", "The relaxed crystal is itself among the listed phases, one built by analogy with a form of ScCuSi.", "No lower state came from starting with parallel spins.", "It has no gap, as the valence and conduction bands overlap, by at least 0.32 eV.", "With spin–orbit coupling it has no gap, as the valence and conduction bands overlap by at least 0.30 eV. Without it there is none, as they overlap by at least 0.32 eV. The two overlaps come from different k-points, so a change in them needn't all be the coupling's."]}, "run_times": {"relaxation_and_ground_state": ["The learned potential PET-MAD, first guess at the structure, which DFT may not use (12 atoms): 12 s on 4 vCPUs (AMD EPYC).", "Our DFT code, r²SCAN single point, 4 runs (12 atoms): from 22 s (168 k-points, light settings) to 40 s (168 k-points, spin-polarised, light settings) on 4 vCPUs (Intel Xeon), summing to 2.0 min.", "Our DFT code, r²SCAN single point (12 atoms, 450 k-points): 14 s on 16 vCPUs (Intel Xeon).", "Our DFT code, r²SCAN relaxation (12 atoms, 200 k-points, 6 steps): 14 s on 16 vCPUs (Intel Xeon).", "Our DFT code, r²SCAN single point with band energies, 2 runs (12 atoms, 224 k-points): 19 s (bands at 210 k-points) and 32 s (bands at 602 k-points) on 16 vCPUs (Intel Xeon).", "Our DFT code, r²SCAN single point with band energies, 2 runs (12 atoms, 224 k-points): 37 s (bands at 29 k-points) and 52 s (bands at 22 k-points) on 4 vCPUs (Intel Xeon).", "Our DFT code, r²SCAN single point with density of states (12 atoms, 108 k-points, 864-point k-mesh for the density of states): 21 s on 16 vCPUs (Intel Xeon).", "Our DFT code, r²SCAN+SOC single point with density of states (12 atoms, 108 k-points, 864-point k-mesh for the density of states): 44 s on 16 vCPUs (Intel Xeon).", "Our DFT code, r²SCAN+SOC single point with band energies (12 atoms, 108 k-points, bands at 14 k-points): 17 s on 16 vCPUs (Intel Xeon).", "Together these used 58 vCPU-minutes."]}}